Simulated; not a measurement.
{"formula": "LaAlO3", "space_group": "Pm-3m", "property": "shifts of the vibrations at Γ with pressure", "method": {"name": "harmonic modes at Γ, from force constants by perturbation theory in r²SCAN, in cells with 2% less and more volume, with the shape and atoms relaxed", "program": "The DFT code, with our own scripts for the modes and their slopes", "known_error": "In our tests on 14 insulators without moments, half of 62 measured slopes, all under 10 cm⁻¹ per GPa, were met within 0.4, and nine in ten within 1.1."}, "notes": ["A Grüneisen parameter is −d ln ν/d ln V, and a slope is that times the frequency over the bulk modulus, both at zero pressure and 0 K.", "In our tests, two codes' Grüneisen parameters differed by up to 0.15 for lines above 170 cm⁻¹, and mostly by up to 0.4 for those from 90 to 150, and none under 90 was compared. For a line near 90 cm⁻¹ that pressure softens fast, they were −5.9 and −4.4.", "Polar modes are taken at their transverse frequencies.", "The remaining notes are on the crystal's structure and ground state.", "A measured crystal that otherwise matches it is reported with a distortion to a lower symmetry, which the calculated one lacks.", "The gap in r²SCAN is typically 20 to 30% too narrow, by our tests."], "caution": "Some of these results are doubtful; see the notes after them.", "values": {"highest_mode_slope_cm-1_per_GPa": 6.0, "highest_mode_gruneisen_parameter": 1.91, "least_gruneisen_parameter_of_modes_from_50_cm-1": 1.18, "modes": [{"frequency_cm-1": 157, "symmetry": "T1u", "allowed_in": "infrared", "gruneisen_parameter": 4.7, "slope_cm-1_per_GPa": 3.5, "kinetic_energy_and_motion": "O 53%, La 34%"}, {"frequency_cm-1": 297, "symmetry": "T2u", "allowed_in": "neither Raman nor infrared", "gruneisen_parameter": 1.55, "slope_cm-1_per_GPa": 2.2, "kinetic_energy_and_motion": "O 100%"}, {"frequency_cm-1": 427, "symmetry": "T1u", "allowed_in": "infrared", "gruneisen_parameter": 1.18, "slope_cm-1_per_GPa": 2.4, "kinetic_energy_and_motion": "Al 66%, O 33%"}, {"frequency_cm-1": 664, "symmetry": "T1u", "allowed_in": "infrared", "gruneisen_parameter": 1.91, "slope_cm-1_per_GPa": 6.0, "kinetic_energy_and_motion": "O 92%; stretches Al–O"}], "bulk_modulus_GPa": 212}, "measured": ["Measured on LaAlO3 (R-3c): bulk modulus 190 GPa.", "Measured on LaAlO3 (rhombohedral perovskite, R-3c): bulk modulus 177 GPa (XRD)."], "structure": {"cell": {"a": 3.787}, "sites": [["La", "1a", 0, 0, 0], ["Al", "1b", 0.5, 0.5, 0.5], ["O", "3c", 0, 0.5, 0.5]], "relaxed_in": "r²SCAN", "starting_structure": "a calculated one from the Materials Project"}, "ground_state": {"method": "r²SCAN", "program": "dft", "energy_above_hull_meV_per_atom": 0, "magnetic_order": "none"}, "notes_on_the_results": {"notes": ["Its harmonic spectrum, by frozen waves, has a mode of 106i cm⁻¹ at R, so the crystal may distort at 0 K, and all of this is for the undistorted structure."]}, "run_times": {"this_property": ["r²SCAN relaxation in a fixed cell, 3 runs (5 atoms, 686 k-points, 1 step): 3 s each on 4 vCPUs (AMD EPYC), summing to 9 s.", "r²SCAN DFPT Γ-point phonons with their ground state, 3 runs (5 atoms, 256 k-points): 31 to 32 s each on 4 vCPUs (Intel Xeon), summing to 94 s.", "Together these used 6.9 vCPU-minutes."]}}